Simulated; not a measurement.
{"formula": "K3GaO3", "space_group": "C2/m", "property": "spin–orbit splittings at the band edges", "method": {"name": "r²SCAN with spin–orbit coupling", "program": "dft", "known_error": "In our tests on 11 semiconductors with no atom heavier than tellurium, r²SCAN's split-off energies were typically 5% under the measured ones (in Carrier and Wei, arXiv:cond-mat/0403409), while its gaps are usually too narrow, and its spin splittings have had only one test against measurement (Sakano et al., arXiv:1205.3005)."}, "notes": ["The bands, and so the gap, were made self-consistent with spin–orbit coupling, with no atom moved.", "The crystal has an inversion, which with time reversal keeps every level twofold, so no band's spins are split.", "The remaining notes are on the crystal's structure and ground state.", "The gap in r²SCAN is typically 20 to 30% too narrow, by our tests."], "values": {"r²SCAN_gap_without_the_coupling_eV": 3.33, "r²SCAN_gap_with_the_coupling_eV": 3.33, "valence_top_at": "Γ", "conduction_bottom_at": "Γ", "valence_spin_splitting_meV": 0, "valence_spin_splitting_coefficient_α_eV_Å": 0, "conduction_spin_splitting_meV": 0, "conduction_spin_splitting_coefficient_α_eV_Å": 0}, "structure": {"cell": {"a": 7.108, "b": 11.042, "c": 6.453, "beta": 101.98}, "sites": [["K", "4g", 0, 0.1918, 0], ["K", "4h", 0, 0.2593, 0.5], ["K", "4i", 0.3735, 0, 0.1481], ["Ga", "4i", 0.1706, 0, 0.6471], ["O", "4i", 0.0978, 0, 0.3427], ["O", "8j", 0.2074, 0.3632, 0.2342]], "relaxed_in": "r²SCAN", "starting_structure": "a calculated one from the Materials Project"}, "ground_state": {"method": "r²SCAN", "program": "dft", "energy_above_hull_meV_per_atom": 0, "magnetic_order": "none"}, "notes_on_the_results": {"notes": ["Without the coupling, neither edge is a threefold level that lies clear of the other bands, so no split-off energy is given."]}, "run_times": {"this_property": ["r²SCAN+SOC single point with band energies (14 atoms, 36 k-points, with a search for the band edges over many further k-points): 15 s on 16 vCPUs (AMD EPYC)."]}}